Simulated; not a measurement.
{"formula": "Ti6PdSb", "space_group": "Pm-3", "property": "surface energy and work function", "of": {"face": "(1 0 0)", "terminations": ["half a plane of Ti, with Ti2Pd at 1.23 Å beneath it as cut", "half a plane of Ti, with Ti2Sb at 1.32 Å beneath it as cut"]}, "method": {"name": "r²SCAN on a slab", "program": "dft"}, "notes": ["The cut leaves half of one plane on each side, and a face that ends in a whole plane can have very different values.", "The cut breaks 34.3 Ti–Ti (2.47 to 3.14 Å), 11.4 Ti–Pd (2.84 to 2.85 Å) and 11.4 Ti–Sb (2.88 Å) bonds per nm², for the two new faces together.", "The slab's two sides differ, so its energy and stress are their means, and any pair of numbers is in the order of the terminations.", "The slab is bare and stoichiometric. A learned potential (PET-OMat) chose its cut and starting positions, from which r²SCAN relaxed it, with its middle held.", "The values leave out spin–orbit coupling."], "caution": "Some of these results are doubtful; see the notes after them.", "values": {"mean_surface_energy_J_per_m2": null, "work_function_eV": null}, "structure": {"cell": {"a": 5.123}, "sites": [["Ti", "6f", 0.2411, 0, 0.5], ["Pd", "1a", 0, 0, 0], ["Sb", "1b", 0.5, 0.5, 0.5]], "relaxed_in": "r²SCAN", "starting_structure": "a calculated one from the Open Quantum Materials Database", "slab": {"atoms": 64, "thickness_A": 10.2, "surface_cell": {"a": 10.23, "b": 10.26, "gamma": 90.0}}}, "ground_state": {"method": "r²SCAN", "program": "dft", "energy_above_hull_meV_per_atom": 4, "magnetic_order": "antiferromagnetic", "kind_of_order_is_decided_in_this_method": false}, "notes_on_the_results": {"notes": ["The slab, or the cell that it's set against, may not have kept the crystal's state of spins and orbitals. So its figures are unreliable, and none is given as a value.", "The remaining notes are on the crystal's structure and ground state.", "The magnetic order is undecided, since the lowest states are too close to rank with confidence. Only some starts reach its moments, and DFT often gives such a metal moments that the real one lacks, so this one's may not be real."], "on_the_method": {"known_error": "None applies, since it gives no value."}}, "run_times": {"this_property": ["The learned potential PET-OMat, first guess at the structure, which DFT may not use (16 atoms): 7 s on 4 vCPUs (Intel Xeon).", "The learned potential PET-OMat, screening and relaxations of candidate slabs, 4 runs (at most 96 atoms): from 44 s (1 face) to 1.8 min (9 faces) on 16 vCPUs, summing to 5.4 min.", "r²SCAN relaxation in a fixed cell, 7 runs (spin-polarised, cell with vacuum): from 2.9 min (32 atoms, 25 k-points, 5 steps) to 39 min (64 atoms, 20 k-points, 6 steps) on 16 vCPUs (Intel Xeon), summing to 1.9 h.", "r²SCAN single point, 9 runs (spin-polarised): from 2.5 min (32 atoms, 64 k-points, cell with vacuum) to 25 min (64 atoms, 40 k-points, cell with vacuum) on 16 vCPUs (Intel Xeon), summing to 1.7 h.", "r²SCAN single point, 4 runs (spin-polarised): from 5 s (16 atoms, 832 k-points) to 9 s (16 atoms, 880 k-points) on one H100 GPU, summing to 28 s.", "Together these used 59 vCPU-hours and 28 s of an H100.", "These runs were for 7 cuts of its faces together."]}}